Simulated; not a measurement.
{"formula": "SrRhSi2", "space_group": "P2_1/m", "property": "electric field gradients and quadrupole couplings", "method": {"name": "r²SCAN", "program": "dft", "known_error": "In our tests on 74 crystals, 83 quadrupole couplings of various elements lay typically 10% from the measured ones, and within 25% four times in five, though small ones can be far off."}, "notes": ["The gradients are for atoms at rest. Vzz is the tensor's principal value of largest size. A coupling is the size of eQVzz/h, for the isotope's tabulated quadrupole moment Q (Stone, IAEA, INDC(NDS)-0833, 2021). A site's number counts its element's sites in the structure's order."], "caution": "Some of these results are doubtful; see the notes after them.", "values": {"sites": {"Sr": {"Vzz_1e21_V_per_m2": 0.64, "asymmetry": 0.18, "Vzz_axis": "towards a neighbouring Si", "isotope": "87Sr", "quadrupole_coupling_size_MHz": 4.74, "highest_NQR_line_MHz": 0.789}, "Rh": {"Vzz_1e21_V_per_m2": -5.9, "asymmetry": 0.17}, "Si1": {"Vzz_1e21_V_per_m2": 2.55, "asymmetry": 0.85}, "Si2": {"Vzz_1e21_V_per_m2": -2.56, "asymmetry": 0.99}}}, "structure": {"cell": {"a": 4.625, "b": 4.05, "c": 8.422, "beta": 101.87}, "sites": [["Sr", "2e", 0.0812, 0.25, 0.1971], ["Rh", "2e", 0.3773, 0.25, 0.6095], ["Si", "2e", 0.4719, 0.25, 0.912], ["Si", "2e", 0.8317, 0.25, 0.5124]], "relaxed_in": "r²SCAN", "starting_structure": "a calculated one from the Alexandria database"}, "ground_state": {"method": "r²SCAN", "program": "dft", "energy_above_hull_meV_per_atom": 18, "magnetic_order": "none"}, "notes_on_the_results": {"notes": ["At Rh, Si1 and Si2, a coarser mesh of k-points may change the gradient by up to a quarter, or by 0.04 × 10²¹ V/m² where it is small.", "Where the asymmetry is near 1, Vzz's sign and axis say little."]}, "run_times": {"this_property": ["r²SCAN single point with electric field gradients, 2 runs (8 atoms): 13 s (1,188 k-points) and 20 s (2,400 k-points) on 16 vCPUs (AMD EPYC)."]}}